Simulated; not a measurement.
{"formula": "LaNiAl", "space_group": "Pnma", "property": "relaxed structure and formation energy", "method": {"name": "r²SCAN", "program": "dft", "known_error": "On alloys and other crystals with few anions or none in our tests, it missed measured formation enthalpies by 0.05 eV per atom and volumes by 1.5% on average. Its competing phases and elements may have used any of our builds. Put on one zero, their energies agreed within 0.13 meV per atom in nine of ten, but about one magnetic run in fifty ended in another state."}, "notes": ["A learned potential took the relaxation's first steps, and DFT finished it. No distortion of lower symmetry was looked for, except any that an order of spins or orbitals brings, so the crystal may be unstable against one.", "The hull is built from a list of measured and predicted phases of these elements, in the same method. Most of those were relaxed by a learned potential and then loosely by DFT, which in a few left the potential's cell as it was.", "In our tests the cohesive energies of 22 transition metals missed by 0.4 eV per atom on average, and a compound carries its elements' errors in proportion.", "The states at the Fermi level are averaged over about 0.1 eV.", "The formation energy is relative to double hcp La, ferromagnetic fcc Ni and fcc Al."], "structure": {"cell": {"a": 7.075, "b": 4.442, "c": 7.604}, "sites": [["La", "4c", 0.0578, 0.25, 0.1618], ["Ni", "4c", 0.2855, 0.25, 0.873], ["Al", "4c", 0.1242, 0.25, 0.5623]], "relaxed_in": "r²SCAN", "before_relaxation": {"source": "a guess, made by putting other elements into another crystal's structure, and relaxing or resizing it with learned potentials", "space_group": "Pnma", "cell": {"a": 7.092, "b": 4.408, "c": 7.702}, "sites": [["La", "4c", 0.0568, 0.25, 0.1689], ["Ni", "4c", 0.2823, 0.25, 0.8809], ["Al", "4c", 0.1248, 0.25, 0.5625]]}}, "values": {"formation_energy_eV_per_atom": -0.503, "energy_above_hull_meV_per_atom": 29, "cohesive_energy_eV_per_atom": 4.56, "band_gap_eV": 0.0, "states_at_fermi_level_per_eV_per_atom": 0.3, "unenhanced_sommerfeld_coefficient_mJ_per_K2_per_mol_of_atoms": 0.7, "density_g_per_cm3": 6.24, "volume_Å3_per_atom": 19.91, "magnetic_order": "none", "dimensions_of_bonding": 3, "is_polar": false, "nearest_neighbours_Å": {"Ni–Al": 2.45, "La–Ni": 2.72}, "neighbours": {"La": "5 Ni (1 at 2.72, 2 at 2.96 and 2 at 3.30 Å), 6 Al at 3.08 to 3.51 Å and 4 La (2 at 3.41 and 2 at 3.78 Å)", "Ni": "4 Al (1 at 2.45, 1 at 2.62 and 2 at 2.72 Å) and 5 La (1 at 2.72, 2 at 2.96 and 2 at 3.30 Å)", "Al": "4 Ni (1 at 2.45, 1 at 2.62 and 2 at 2.72 Å), 2 Al at 2.99 Å and 6 La at 3.08 to 3.51 Å [distorted cuboctahedron]"}, "lowest_mixture_of_other_formulas": [{"formula": "LaNi2Al3", "space_group": "Cmcm", "share_of_atoms": 0.636, "formation_energy_eV_per_atom": -0.654, "structure_is_from": "the Materials Project"}, {"formula": "La7Ni3", "space_group": "P6_3mc", "share_of_atoms": 0.303, "formation_energy_eV_per_atom": -0.2, "structure_is_from": "the Materials Project"}, {"formula": "LaNi2Al", "space_group": "R-3m", "share_of_atoms": 0.061, "formation_energy_eV_per_atom": -0.5, "structure_is_from": "Alexandria"}], "energy_above_that_mixture_meV_per_atom": 4}, "measured": ["Measured on LaNiAl (phase not stated): Sommerfeld coefficient 0.633 mJ/(K²·mol of atoms) (heat capacity).", "Measured on LaNiAl (phase not stated): band gap 0 eV (a metal, no gap)."], "notes_on_the_results": {"notes": ["The crystal lies 29 meV per atom above another structure of this formula, one from OQMD in space group C2/m. That structure has a formation energy of −0.532 eV per atom and 20.9 Å³ per atom, and is listed with 6 atoms in its primitive cell. On its own mesh of k-points, that structure's gap is zero in r²SCAN.", "The relaxed crystal is itself among the listed phases, one built by analogy with a form of LaPtAl.", "No lower state came from starting with parallel spins.", "It has no gap, as the valence and conduction bands overlap, by at least 0.49 eV."]}, "run_times": {"relaxation_and_ground_state": ["The learned potential PET-OMat, first guess at the structure, which DFT may not use (12 atoms): 11 s on 4 vCPUs (Intel Xeon).", "r²SCAN single point, 4 runs (12 atoms): from 21 s to 49 s (both of those: 144 k-points, spin-polarised, light settings) on 4 vCPUs (Intel Xeon), summing to 1.9 min.", "r²SCAN single point (12 atoms, 400 k-points): 14 s on 16 vCPUs (Intel Xeon).", "r²SCAN relaxation (12 atoms, 168 k-points, 7 steps): 10 s on 16 vCPUs (AMD EPYC).", "r²SCAN single point with band energies, 3 runs (12 atoms, 180 k-points): from 7 s (bands at 47 k-points) to 16 s (bands at 527 k-points) on 16 vCPUs (AMD EPYC), summing to 31 s.", "r²SCAN single point with band energies (12 atoms, 180 k-points, bands at 32 k-points): 41 s on 4 vCPUs (Intel Xeon).", "Together these used 26 vCPU-minutes."]}}